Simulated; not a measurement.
{"fragment": "MoO(acac)", "formula": "MoC5H7O3", "abbreviations": {"acac": "acetylacetonate, C5H7O2"}, "face": "Mo(111)", "about": "Part of a network of reactions for the thermal atomic layer deposition of Mo on itself. The slab was cut from the crystal at rev-vdW-DF2's lattice (a = 3.149 Å), and is 9.7 Å thick, with its lowest 50% of atoms held. In rev-vdW-DF2 its surface energy is 8% above that of the lowest face that was tried, (110). In rev-vdW-DF2's tests of this slab with Cl, CO and an adatom, a finer k-mesh than the energies' moved an energy of adsorption by up to 0.03 eV (1.5%), a wider cell (where the site was the same) by 0.010 eV (0.6%), and more held layers by 0.06 eV (3.7%), where the percentages are of those energies' mean size.", "method": "Plane-wave PAW DFT. rev-vdW-DF2 made the structures and vibrations, from starts that learned potentials proposed, and r²SCAN+rVV10, optB88-vdW and RPBE are single points on those structures. optB88-vdW is close kin to rev-vdW-DF2, so their agreement shows little, and RPBE has no dispersion, so it binds large fragments too weakly. A star marks what is adsorbed. Each fragment is alone in its cell on a clean face, where a film that grows is crowded and rough. Energies are electronic, with no zero-point energy unless they say so. The slab is Mo84, with its lowest 42 atoms held, in a cell of 1.20 nm² by 27.5 Å, with a dipole correction. Its k-mesh is 2×2 shifted for structures and 3×3 shifted for energies, which are extrapolated from a Gaussian smearing of 0.2 eV. Each energy had a search for lower electronic states. rev-vdW-DF2's also tested for a magnet, and the other methods have spin only where it found one. Free molecules and solids were relaxed in rev-vdW-DF2 too, in cells and meshes of their own, and each method has one cutoff for them and the slab. Atoms count as bonded within 1.22 times the sum of their covalent radii plus 0.1 Å, and hollows of different stacking aren't told apart. Wavenumbers are with the slab held still, so by the reduced mass the stretch of a bond to one of its atoms is too low, by up to about half where that atom is much the lighter.", "search": "The learned potential PET-MAD relaxed 112 starts, which were made by docking it at random sites. It then tried 96 changes to the lowest. Another learned potential relaxed 144 more starts. DFT relaxed 5 of the proposed structures.", "known_errors": ["Against 9 binding energies of H, O and small molecules on Ru, Rh and Ir, derived from measurements, the mean absolute error was 0.33 eV (29% of the mean size) in rev-vdW-DF2, 0.49 (43%) in r²SCAN+rVV10, 0.33 (29%) in optB88-vdW and 0.29 (25%) in RPBE. In rev-vdW-DF2, all of them were too strong. RPBE's error is mostly that of NH₃ and two alkanes, which it binds too weakly or not at all. In rev-vdW-DF2, 7 differences between them of over 0.2 eV (0.61 on average) were 25% off, and 100% had the right sign. So rev-vdW-DF2 missed our pass mark (0.2 eV and 25%, with differences under 50% off and 85% right in sign). Trends between faces are barely tested. No measured case had a halogen, a precursor or a large ligand, or was on Mo or a compound.", "In all 26 whole reactions that were checked against tabulated enthalpies (of metal halides, carbonyls and RuO₄), all four methods put the way from the gaseous precursor to the film too far uphill, by a mean 1.6 to 1.9 eV a molecule (47% to 57% of the mean size). Their spread doesn't show this error, and how it's shared among the steps is unknown.", "A random 75 early fragments were searched again, about three times as hard and from another seed. In rev-vdW-DF2 that found a state over 0.1 eV lower (3% of a mean formation energy) in 6 of them, by at most 0.8 eV. The larger ones among them had had about 50 to 65 starts on PET-MAD, where later ones have 112."], "first_starts_that_became_something_else_on_PET-MAD": {"MoHO(CH3C(O)CC(CH3)O)*": 3, "MoO(CH3C(O)CC(CH3)O)* + H*": 2, "MoO(CH3C(CH)O)(CH3CO)*": 1, "MoO* + acac*": 1}, "formation_energy_eV": {"reaction": "Mo(solid) + 5 CH4(g) + 3 H2O(g) → MoO(acac)* + 9.5 H2(g)", "rev-vdW-DF2": 0.97, "r²SCAN+rVV10": 1.24, "optB88-vdW": 0.76, "RPBE": 3.85, "range": "3.09 eV, 181% of their mean size (0.48 eV without RPBE)", "signs": "agree"}, "in_rev-vdW-DF2": {"bonded": "Mo to 7 Mo; C to 2 Mo; O to 1 Mo (×2); C to 1 Mo (×2); O to 2 Mo", "bonds_to_the_slab_Å": {"Mo1–Mo(s)": [2.51, 2.73, 2.81, 2.82, 2.97, 3.08, 3.17], "C6–Mo(s)": [2.33, 2.69], "O7–Mo(s)": [2.16], "C8–Mo(s)": [2.69], "C10–Mo(s)": [2.3], "O15–Mo(s)": [2.16], "O16–Mo(s)": [2.01, 2.12]}, "own_bonds_Å": {"C2–C6": 1.52, "Mo1–O7": 2.09, "C6–O7": 1.44, "C6–C8": 1.46, "C8–C10": 1.39, "C10–C11": 1.5, "Mo1–O15": 2.16, "C10–O15": 1.36, "Mo1–O16": 1.99}, "bader_charge_e": -1.75, "bader_charges_e": {"Mo1": 0.85, "C2": -0.0, "C6": 0.19, "O7": -1.08, "C8": -0.11, "C10": 0.43, "C11": 0.04, "O15": -1.08, "O16": -1.06}, "work_function_eV": {"clean": 4.27, "with_it": 3.92}, "d_band_centre_of_the_bonded_atoms_when_clean_eV": -0.16, "largest_move_of_a_slab_atom_Å": 0.27, "wavenumbers_cm-1": "81 101 114 141 157 175 189 196 204 228 234 274 293 303 322 402 413 459 464 522 540 556 652 756 826 860 930 984 997 1014 1038 1176 1182 1307 1344 1356 1387 1406 1423 1426 1503 2839 2911 2923 2986 2996 3004 3024", "poses_and_their_eV_above_it_on_the_structures_mesh": [["Mo to 7 Mo; C to 2 Mo; O to 1 Mo (×2); C to 1 Mo (×2); O to 2 Mo", 0.0], ["Mo to 7 Mo; C to 1 Mo; O to 1 Mo (×2); C to 2 Mo (×2); O to 2 Mo", 0.02], ["Mo to 7 Mo; C to 2 Mo (×2); O to 1 Mo (×2); C to 1 Mo; O to 2 Mo", 0.06], ["Mo to 7 Mo; C to 1 Mo; O to 1 Mo (×2); C to 2 Mo (×2); O to 2 Mo", 0.06], ["Mo to 7 Mo; C to 1 Mo (×2); O to 1 Mo (×3); C to 2 Mo", 0.28]], "structure_Å": "Mo1 0.00 0.00 1.00; C2 -4.13 -0.44 2.46; H3 -3.86 -0.47 3.53; H4 -5.09 0.12 2.41; H5 -4.32 -1.46 2.10; C6 -3.02 0.22 1.66; O7 -1.86 -0.64 1.69; C8 -2.76 1.61 2.04; H9 -3.68 2.19 2.19; C10 -1.60 2.28 2.43; C11 -1.62 3.55 3.24; H12 -0.82 4.23 2.92; H13 -2.59 4.06 3.14; H14 -1.46 3.30 4.30; O15 -0.36 1.77 2.19; O16 1.83 0.76 1.22; Mo(s) -0.03 -0.10 -1.51; Mo(s) -2.59 0.41 -0.62; Mo(s) 0.82 -2.56 -0.67; Mo(s) 1.70 1.84 -0.60; Mo(s) -0.97 2.43 0.22; Mo(s) 2.56 -0.71 0.05; Mo(s) -1.64 -2.10 0.11; Mo(s) -5.07 0.83 0.03"}, "run_times": ["a search for a fragment's poses with the learned potential PET-MAD (100 atoms): 889 s on 16 vCPUs (Intel Xeon).", "relaxations with a learned potential, and not DFT (100 atoms): 35 s on one shared H100.", "rev-vdW-DF2 relaxation of a slab, 6 runs (84 to 100 atoms): 71 to 618 s each on 16 vCPUs (AMD EPYC, Intel Xeon).", "rev-vdW-DF2 single point on a slab, with a search for lower electronic states, 4 runs (84 to 100 atoms): 73 to 1,410 s each on 16 vCPUs (AMD EPYC, Intel Xeon).", "r²SCAN+rVV10 single point on a slab, with a search for lower electronic states, 2 runs (84 to 100 atoms): 220 to 437 s each on 16 vCPUs (AMD EPYC).", "optB88-vdW single point on a slab, with a search for lower electronic states, 2 runs (84 to 100 atoms): 70 to 152 s each on 16 vCPUs (AMD EPYC, Intel Xeon).", "RPBE single point on a slab, with a search for lower electronic states, 2 runs (84 to 100 atoms): 80 to 107 s each on 16 vCPUs (AMD EPYC, Intel Xeon).", "rev-vdW-DF2 force constants of an adsorbate by finite differences in the DFT code, 3 runs (100 atoms): 718 to 887 s each on 16 vCPUs (AMD EPYC)."]}